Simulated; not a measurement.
{"formula": "CdF2", "space_group": "Fm-3m", "property": "the elastic constants, and the bulk, shear and Young's moduli", "method": {"name": "small strains, starting from the crystal as relaxed in r²SCAN", "program": "our DFT code", "run_in": "r²SCAN", "as_run": ["Our DFT code strained the relaxed crystal, in r²SCAN."], "in_general": "The cell is strained slightly along each independent direction, its atoms are relaxed, and the elastic constants are read from the stresses, in the ground state's own method and magnetic order. The moduli are Hill's means for a dense polycrystal at 0 K. They say how a perfect crystal gives at first, and nothing of when it yields or breaks. Our DFT code, VASP or ABINIT gives the forces and stresses, and our own scripts fit the constants to them. Outside our DFT code they also relax the atoms, and they correct VASP's stress for its cutoff."}, "notes": ["Our DFT code strained the relaxed crystal, in r²SCAN."], "values": {"bulk_modulus_in_GPa": 113, "shear_modulus_in_GPa": 35, "Young's_modulus_in_GPa": 94}, "structure": {"cell": {"a": 5.388}, "sites": [["Cd", "4a", 0, 0, 0], ["F", "8c", 0.25, 0.25, 0.25]], "relaxed_in": "r²SCAN", "starting_structure": "a measured one from the Crystallography Open Database"}, "notes_on_the_results": {"notes": ["Elastic constants in GPa (atoms relaxed under strains of about 1%): C₁₁ = 191, C₁₂ = 74.2, C₄₄ = 24.0.", "A polycrystal, by Hill's mean: bulk modulus 113 GPa, shear modulus 34.5 GPa, Young's modulus 94.0 GPa, Poisson's ratio 0.36."]}, "run_times": {"this_calculation": ["Our DFT code, r²SCAN relaxation in a fixed cell for the elastic constants, 2 runs (3 atoms, 8×8×8 k-mesh, 3 steps): 6 s each on 4 vCPUs (Intel Xeon)."]}}